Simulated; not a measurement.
{"formula": "SrPt3P", "space_group": "P4/nmm", "property": "electron–phonon coupling and superconductivity", "method": {"name": "Harmonic phonons and their coupling to the electrons by linear response in PBEsol, with spin–orbit coupling, and then the isotropic Eliashberg equations, with an assumed μ* of 0.13, the conventional value (arXiv:cond-mat/9604124), which we take at the phonons' root mean square energy", "program": "dft", "known_error": "In our tests on 11 heavy superconductors it gave 0.4 to 3.4 times the measured transition temperatures, and typically 0.8 times."}, "notes": ["The mesh of phonons stands for a supercell 12 Å wide. The electrons' smearing of 0.4 eV, with which the phonons were calculated, can hide a weak charge-density wave. For the sums over the Fermi surface, the phonons and their coupling were interpolated onto a much denser mesh.", "Our own script gets the gap at 0 K, which is Δ and not 2Δ, from the isotropic transition by Mitrović's fit, the coherence length from that gap, and the penetration depth from λ and the plasma energy, as means over directions for a crystal without defects.", "It's in PBEsol since we don't run r²SCAN's linear response with spin–orbit coupling."], "caution": "Some of these results are doubtful; see the notes after them.", "values": {"electron_phonon_coupling_lambda": 1.25, "lambda_by_the_element_that_moves": {"Sr": 0.1, "Pt": 1.09, "P": 0.06}, "three_lowest_branches_share_of_lambda_percent": 61, "most_strongly_coupled_share_of_the_zone_that_gives_half_of_lambda_percent": 40, "superconducting_temperature_K": 7.0, "superconducting_temperature_at_other_mu_star_K": {"0.10": 8.1, "0.16": 6.1}, "superconducting_temperature_anisotropic_K": 7.8, "superconducting_temperature_by_mcmillans_formula_K": 7.0, "superconducting_temperature_by_allen_and_dynes_formula_K": 7.7, "superconducting_gap_meV": 1.2, "gap_spread_percent": 81, "london_penetration_depth_nm": 86, "coherence_length_nm": 32, "sommerfeld_coefficient_with_phonon_enhancement_mJ_per_K2_per_mol_of_formula_units": 12, "states_of_both_spins_at_fermi_level_per_eV_per_atom": 0.45, "plasma_energy_eV": 3.4, "root_mean_square_fermi_speed_1e6_m_per_s": 0.42, "coupling_weighted_logarithmic_mean_phonon_energy_meV": 7.2, "coupling_weighted_root_mean_square_phonon_energy_meV": 11, "lambda_times_mean_square_phonon_energy_meV2": 150, "phonon_energy_below_which_half_of_lambda_lies_meV": 5.8, "highest_phonon_energy_meV": 54}, "measured": ["Measured: Sommerfeld coefficient 2.54 mJ/(K²·mol of atoms) (polycrystal, specific heat).", "Measured: superconducting temperature 8.5 K (single crystal, electrical resistivity).", "Measured: superconducting temperature 8.4 K (antiperovskite-based tetragonal)."], "structure": {"origin_choice": 2, "cell": {"a": 5.834, "c": 5.416}, "sites": [["Sr", "2a", 0.75, 0.25, 0], ["Pt", "2c", 0.25, 0.25, 0.1367], ["Pt", "4e", 0, 0, 0.5], ["P", "2c", 0.25, 0.25, 0.724]], "relaxed_in": "r²SCAN", "starting_structure": "a calculated one from the Materials Cloud three-dimensional crystals database, as copied in the data set Massive Atomic Diversity"}, "ground_state": {"method": "r²SCAN", "program": "dft", "energy_above_hull_meV_per_atom": 0, "magnetic_order": "none"}, "notes_on_the_results": {"notes": ["The values aren't for the structure given, but for the one to which it relaxes again in PBEsol without spin–orbit coupling, where its volume is 2.3% smaller.", "The anisotropic transition temperature is from equations that let the gap vary over the Fermi surface, and follow the density of states away from the Fermi level. At a quarter of that temperature, the middle 90% of the states at the Fermi level have gaps of 0.68 to 1.71 meV, a spread of 81% of their mean.", "With an eighth of the points on the mesh for the Fermi surface, λ comes out 2% lower, and the transition 0.2 K lower. The full mesh's density of states is within 3% of the converged one. The phonons' own mesh wasn't refined. At q = (0.5, 0, 0) and q = (0.5, 0, 0.5) in the reciprocal axes of the cell that is given, where a distortion would double the primitive cell, the phonons are merely interpolated, so an instability there could be missed."]}, "run_times": {"this_property": ["PBEsol single point, 2 runs (10 atoms): 4 s (48 k-points) and 8 s (490 k-points) on 4 vCPUs (Intel Xeon 6975P-C).", "PBEsol relaxation (10 atoms, 200 k-points, 6 steps): 25 s on 4 vCPUs (AMD EPYC 7R43).", "PBEsol+SOC DFPT electron–phonon coupling with its ground state, Boltzmann resistivity and Eliashberg equations (10 atoms, 216 k-points, 8-point q-mesh, 4,096-point fine k- and q-mesh): 1.7 h on 60 vCPUs (Intel Xeon).", "Together these used 100 vCPU-hours."]}}